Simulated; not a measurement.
{"material": "amorphous Si₀.₈Ta₀.₂O₁.₈N₀.₂ on GaN", "family": "amorphous insulators on GaN and silicon carbide", "design": {"channel": "GaN", "host": "Si", "guest": "Ta", "share": 0.2, "nitrogen": 0.1}, "what": "one cell of amorphous Si₀.₈Ta₀.₂O₁.₈N₀.₂", "formula": "Ta8N8O72Si32", "method": "Quenched from the melt with the learned potential PET-MAD, which also gave the vibrations, and relaxed with its cell in r²SCAN (our DFT code). The gap with vibrations is from one snapshot, so its difference from the gap at rest is noisy. A gap is at Γ. It passes over one filled level for every 20 anions, and up to as many empty ones that are spread over fewer than ten atoms. The optical permittivity is from r²SCAN in VASP.", "check_against_measurements": {"summary": "Barriers for holes were compared with 18 photoemission values from three groups, mostly of simple oxides on GaN. A change of insulator within one group's values was 0.63 eV off, against 1.03 eV for predicting no change, but among the metal oxides alone it was hardly better than predicting no change. Barriers for electrons failed the same check (1.6 eV off, no better than no change), and oxynitrides, the interface's own dipole and the other properties are unchecked.", "properties": {"barrier for holes": {"bar": "missed, with an error in a change of 0.63 eV, where 0.5 was allowed and predicting no change gives 1.03", "least_change_taken_as_resolved": "0.65 eV"}}, "failed": {"barrier for electrons": "an error in a change of 1.63 eV, against a bar of 0.50 and 1.60 for predicting no change"}}, "known_limit": "Against 12 measured cases on GaN and SiC, ten of this method's conduction edges were within about 0.8 eV, as often high as low. MgO's was about 3 eV too low, and that of an oxide of Al and Ti 1.5 eV too high. So a change in the barrier for electrons between insulators was no better than predicting none.", "caveats": ["By our own rule, a cell is partly crystallised if its cations' strongest Bragg peak is over half a perfect crystal's. Glassy ones have 0.15 to 0.4 of it, and some lie between.", "The hybrid's gaps of these glasses can miss those of real films by about 2 eV either way. Silica's is 9.9 eV against a measured 8.9 (Afanas'ev and Stesmans, 2000), and MgO's barriers on GaN are 2.3 eV for holes and 0.1 for electrons, against a measured 1.2 and 2.8 (Supardan and colleagues, 2019)."], "quench_ps": 13.8, "partly_crystallised": false, "density_g_cm3": 3.116, "optical_permittivity_zz": 2.439, "gap_ev": {"r2scan": 4.535, "hse06": 5.535, "dielectric_dependent_pbe0": 7.738, "dielectric_dependent_pbe0_with_vibrations": 7.882}, "cations": {"Si": {"anions_around": 4.0, "median_bond_angstrom": 1.627}, "Ta": {"anions_around": 4.375, "median_bond_angstrom": 1.905}}, "largest_force_left_ev_angstrom": 0.029, "structure_from_learned_potential": {"lattice_angstrom": [[12.342, 0.0, 0.0], [0.0, 12.342, 0.0], [0.0, 0.0, 12.342]], "sites_fractional": [["O", 0.27, 0.9223, 0.655], ["Si", 0.3245, 0.8934, 0.5381], ["O", 0.3068, 0.0112, 0.856], ["O", 0.554, 0.807, 0.1687], ["Si", 0.5535, 0.9232, 0.1094], ["O", 0.9945, 0.4795, 0.0487], ["Si", 0.6002, 0.3557, 0.9216], ["O", 0.6852, 0.8488, 0.8482], ["O", 0.7931, 0.746, 0.6868], ["Si", 0.1164, 0.7463, 0.4916], ["O", 0.204, 0.2093, 0.5195], ["O", 0.2477, 0.8009, 0.8324], ["N", 0.2428, 0.8027, 0.4624], ["O", 0.0495, 0.7421, 0.3758], ["O", 0.359, 0.2198, 0.1203], ["O", 0.6048, 0.6065, 0.2204], ["O", 0.8013, 0.8135, 0.0593], ["O", 0.9051, 0.4287, 0.8629], ["Si", 0.1285, 0.5495, 0.6474], ["Si", 0.9557, 0.4044, 0.744], ["O", 0.1609, 0.1667, 0.9264], ["O", 0.5081, 0.3825, 0.8295], ["O", 0.0099, 0.7882, 0.1556], ["O", 0.5885, 0.7175, 0.7113], ["O", 0.08, 0.3328, 0.3797], ["Si", 0.4023, 0.2872, 0.0165], ["Ta", 0.3311, 0.5605, 0.0326], ["O", 0.0153, 0.5136, 0.7037], ["Si", 0.1719, 0.3177, 0.2879], ["Si", 0.0496, 0.2117, 0.8726], ["O", 0.1756, 0.4307, 0.6103], ["Si", 0.4847, 0.7943, 0.6868], ["O", 0.7341, 0.6445, 0.8662], ["Si", 0.8007, 0.3363, 0.1779], ["Si", 0.7254, 0.5583, 0.2073], ["O", 0.4266, 0.1578, 0.3145], ["N", 0.2034, 0.1788, 0.2864], ["Si", 0.3346, 0.2232, 0.2499], ["O", 0.9444, 0.4877, 0.4098], ["Ta", 0.7809, 0.7937, 0.5353], ["O", 0.0597, 0.3035, 0.7657], ["O", 0.6669, 0.9894, 0.1207], ["O", 0.7499, 0.4898, 0.4803], ["Ta", 0.2113, 0.2849, 0.6443], ["O", 0.5336, 0.3022, 0.023], ["Ta", 0.4379, 0.001, 0.3229], ["O", 0.7172, 0.4263, 0.221], ["Si", 0.9917, 0.9851, 0.8032], ["N", 0.5267, 0.1921, 0.7309], ["Si", 0.6056, 0.1667, 0.6191], ["Si", 0.5799, 0.9226, 0.8697], ["O", 0.6745, 0.9082, 0.5867], ["O", 0.381, 0.7146, 0.6981], ["O", 0.9979, 0.2776, 0.9714], ["N", 0.46, 0.8633, 0.5659], ["Si", 0.5386, 0.6819, 0.1366], ["Si", 0.2416, 0.8406, 0.3264], ["O", 0.1209, 0.6252, 0.5416], ["O", 0.1654, 0.9505, 0.3153], ["O", 0.8721, 0.2891, 0.4356], ["O", 0.5823, 0.658, 0.014], ["O", 0.9158, 0.3495, 0.2414], ["Si", 0.5675, 0.9442, 0.526], ["O", 0.1301, 0.3888, 0.1849], ["O", 0.2009, 0.7492, 0.2408], ["N", 0.3218, 0.0105, 0.4534], ["O", 0.6206, 0.048, 0.8769], ["O", 0.0513, 0.5893, 0.2256], ["O", 0.2253, 0.1629, 0.7369], ["O", 0.5222, 0.9034, 0.9853], ["Si", 0.929, 0.3879, 0.9841], ["Si", 0.2952, 0.6832, 0.7931], ["Si", 0.0729, 0.7169, 0.2482], ["N", 0.3692, 0.2284, 0.8922], ["O", 0.974, 0.1127, 0.835], ["O", 0.6797, 0.2581, 0.8795], ["O", 0.3549, 0.3225, 0.6835], ["O", 0.5508, 0.075, 0.5467], ["O", 0.9477, 0.91, 0.9038], ["O", 0.4711, 0.0033, 0.1726], ["Si", 0.7021, 0.7382, 0.7779], ["Si", 0.2702, 0.137, 0.8592], ["O", 0.4905, 0.8919, 0.7782], ["Si", 0.6888, 0.5914, 0.9761], ["Ta", 0.779, 0.0629, 0.1904], ["O", 0.2011, 0.6098, 0.7368], ["O", 0.3038, 0.3478, 0.2909], ["O", 0.4136, 0.6412, 0.135], ["O", 0.1841, 0.5646, 0.0694], ["O", 0.0662, 0.0294, 0.5033], ["N", 0.8603, 0.3609, 0.66], ["O", 0.6585, 0.4665, 0.9489], ["O", 0.7556, 0.215, 0.1929], ["O", 0.8058, 0.6024, 0.2997], ["O", 0.8765, 0.668, 0.4989], ["O", 0.9085, 0.0102, 0.1213], ["O", 0.8225, 0.3547, 0.0506], ["Si", 0.2403, 0.921, 0.7829], ["Si", 0.4377, 0.2826, 0.7794], ["Si", 0.9543, 0.3662, 0.3659], ["Ta", 0.9268, 0.8732, 0.0546], ["O", 0.9448, 0.9708, 0.6823], ["O", 0.3639, 0.8699, 0.2922], ["O", 0.6838, 0.7482, 0.4426], ["O", 0.0592, 0.8266, 0.5774], ["N", 0.3448, 0.6172, 0.8997], ["O", 0.3553, 0.4097, 0.0257], ["O", 0.6464, 0.2706, 0.5489], ["Si", 0.6402, 0.1553, 0.8071], ["Si", 0.8418, 0.5713, 0.4229], ["O", 0.8846, 0.9039, 0.49], ["O", 0.71, 0.1309, 0.6967], ["Si", 0.9877, 0.9369, 0.5614], ["Ta", 0.1853, 0.0734, 0.4117], ["Si", 0.0887, 0.5028, 0.1348], ["Ta", 0.7777, 0.352, 0.5387], ["O", 0.56, 0.9509, 0.3912], ["O", 0.7671, 0.5848, 0.0835], ["O", 0.1181, 0.9611, 0.7964], ["O", 0.7828, 0.0242, 0.3238]]}, "structure_after_r2scan": {"lattice_angstrom": [[13.023, -0.264, -0.198], [-0.264, 12.154, 0.12], [-0.198, 0.12, 12.164]], "sites_fractional": [["O", 0.2702, 0.9281, 0.6504], ["Si", 0.3221, 0.8956, 0.5355], ["O", 0.2989, 0.0303, 0.8442], ["O", 0.5584, 0.798, 0.1874], ["Si", 0.5598, 0.9128, 0.1186], ["O", 0.0054, 0.4872, 0.0351], ["Si", 0.594, 0.356, 0.9321], ["O", 0.6729, 0.853, 0.8397], ["O", 0.766, 0.7428, 0.6786], ["Si", 0.1187, 0.7457, 0.4941], ["O", 0.2272, 0.2158, 0.4937], ["O", 0.2447, 0.8098, 0.8329], ["N", 0.239, 0.803, 0.4606], ["O", 0.0502, 0.7325, 0.3785], ["O", 0.3372, 0.224, 0.1037], ["O", 0.6205, 0.5959, 0.2319], ["O", 0.8036, 0.8101, 0.0455], ["O", 0.9039, 0.4276, 0.8601], ["Si", 0.1326, 0.5467, 0.6594], ["Si", 0.9555, 0.3989, 0.7451], ["O", 0.1634, 0.1829, 0.9171], ["O", 0.5171, 0.3878, 0.8277], ["O", 0.0019, 0.7788, 0.1591], ["O", 0.5691, 0.7167, 0.7111], ["O", 0.0849, 0.3421, 0.3779], ["Si", 0.3932, 0.2961, 0.0072], ["Ta", 0.3326, 0.5672, 0.0475], ["O", 0.0213, 0.5065, 0.7009], ["Si", 0.164, 0.3163, 0.2816], ["Si", 0.0468, 0.2158, 0.8783], ["O", 0.186, 0.4329, 0.6206], ["Si", 0.4709, 0.7928, 0.6913], ["O", 0.7123, 0.6456, 0.8654], ["Si", 0.8137, 0.338, 0.1792], ["Si", 0.7352, 0.5555, 0.2118], ["O", 0.4043, 0.1587, 0.2955], ["N", 0.1906, 0.177, 0.2747], ["Si", 0.314, 0.2253, 0.2344], ["O", 0.953, 0.4933, 0.4226], ["Ta", 0.7782, 0.798, 0.5246], ["O", 0.0417, 0.3042, 0.775], ["O", 0.6689, 0.9818, 0.1269], ["O", 0.7625, 0.481, 0.474], ["Ta", 0.2469, 0.2966, 0.6163], ["O", 0.5175, 0.3043, 0.0261], ["Ta", 0.4275, 0.0038, 0.3112], ["O", 0.7301, 0.4204, 0.2213], ["Si", 0.0016, 0.9813, 0.8046], ["N", 0.5319, 0.195, 0.7334], ["Si", 0.6104, 0.1633, 0.6276], ["Si", 0.5731, 0.916, 0.8757], ["O", 0.6649, 0.8989, 0.5679], ["O", 0.3681, 0.7149, 0.7048], ["O", 0.9975, 0.2747, 0.9806], ["N", 0.4505, 0.863, 0.567], ["Si", 0.5479, 0.6702, 0.1528], ["Si", 0.2348, 0.8409, 0.3216], ["O", 0.1279, 0.6269, 0.5534], ["O", 0.1624, 0.9487, 0.3087], ["O", 0.8885, 0.2858, 0.4374], ["O", 0.5834, 0.6541, 0.0269], ["O", 0.9231, 0.3632, 0.2443], ["Si", 0.5579, 0.9413, 0.5241], ["O", 0.1217, 0.3809, 0.1734], ["O", 0.1898, 0.7469, 0.2388], ["N", 0.3194, 0.0111, 0.4457], ["O", 0.6043, 0.0455, 0.8922], ["O", 0.0539, 0.5788, 0.2264], ["O", 0.2209, 0.1889, 0.7213], ["O", 0.5292, 0.8812, 0.9941], ["Si", 0.935, 0.3882, 0.9825], ["Si", 0.2899, 0.6904, 0.8051], ["Si", 0.0686, 0.7093, 0.2493], ["N", 0.3658, 0.2436, 0.877], ["O", 0.9824, 0.1046, 0.846], ["O", 0.6673, 0.2562, 0.8999], ["O", 0.3835, 0.3273, 0.6607], ["O", 0.5516, 0.0703, 0.5567], ["O", 0.9628, 0.8996, 0.9044], ["O", 0.4797, 0.9969, 0.1681], ["Si", 0.683, 0.7389, 0.7718], ["Si", 0.263, 0.1561, 0.8475], ["O", 0.4819, 0.8894, 0.7847], ["Si", 0.6831, 0.5941, 0.9835], ["Ta", 0.7829, 0.0549, 0.1953], ["O", 0.1996, 0.6053, 0.7569], ["O", 0.2906, 0.3496, 0.2801], ["O", 0.4288, 0.6248, 0.1556], ["O", 0.1926, 0.5665, 0.0812], ["O", 0.0723, 0.0308, 0.4981], ["N", 0.8615, 0.3561, 0.6584], ["O", 0.6556, 0.4639, 0.9679], ["O", 0.7752, 0.211, 0.1941], ["O", 0.8204, 0.6008, 0.3003], ["O", 0.8714, 0.6715, 0.5072], ["O", 0.9032, 0.0009, 0.1284], ["O", 0.8341, 0.3615, 0.0513], ["Si", 0.237, 0.93, 0.7776], ["Si", 0.4489, 0.2876, 0.7718], ["Si", 0.9638, 0.3732, 0.371], ["Ta", 0.9256, 0.8684, 0.0552], ["O", 0.9551, 0.9689, 0.6803], ["O", 0.3485, 0.8739, 0.2788], ["O", 0.7011, 0.7537, 0.414], ["O", 0.0633, 0.8275, 0.5746], ["N", 0.3453, 0.6404, 0.9194], ["O", 0.3538, 0.4196, 0.0165], ["O", 0.6601, 0.2585, 0.5486], ["Si", 0.6315, 0.1543, 0.8217], ["Si", 0.8516, 0.5707, 0.4282], ["O", 0.8905, 0.9046, 0.49], ["O", 0.7019, 0.1258, 0.7174], ["Si", 0.9941, 0.9359, 0.5588], ["Ta", 0.1864, 0.071, 0.4058], ["Si", 0.0924, 0.5024, 0.1299], ["Ta", 0.7885, 0.3403, 0.5325], ["O", 0.5404, 0.9566, 0.3891], ["O", 0.7668, 0.5924, 0.0868], ["O", 0.1215, 0.9664, 0.7885], ["O", 0.7825, 0.0167, 0.3317]]}, "run_times": ["r²SCAN and HSE06 on the channel's crystal in our DFT code (4 atoms): 11 s on 16 vCPUs (Intel Xeon).", "melt, quench and vibrations of the glass with PET-MAD, 6 runs (120 atoms): 2,368 to 2,620 s each on 4 vCPUs (AMD EPYC).", "r²SCAN relaxation of the glass in our DFT code, 6 runs (120 atoms): 159 to 442 s each on 16 vCPUs (AMD EPYC, Intel Xeon).", "levels of the glass in our DFT code, once with HSE06 and twice with dielectric-dependent PBE0, 6 runs (120 atoms): 275 to 693 s each on 16 vCPUs (AMD EPYC, Intel Xeon).", "melt and quench of the insulator on the channel with PET-MAD, 10 runs (296 atoms): 1,007 to 1,860 s each on 16 vCPUs (AMD EPYC, Intel Xeon).", "r²SCAN relaxation of the stack in our DFT code, 10 runs (386 atoms): 314 to 884 s each on 16 vCPUs (AMD EPYC, Intel Xeon)."]}